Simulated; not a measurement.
{"formula": "TmAu3", "space_group": "Pmmn", "property": "cell", "units": {"volume": "Å³ per atom", "a": "Å", "b": "Å", "c": "Å"}, "notes": ["A calculated cell leaves out zero-point and thermal expansion, unless its method names them.", "The starting structure is a calculated one from the Materials Project, with 8 atoms in the primitive cell.", "Our PAW files hold the 4f electrons of Tm in the core, as those of a trivalent ion, so its 4f moments and levels are left out unless a method treats that shell by name.", "A method without structure_from relaxed the crystal itself. Its time sums all of its runs on this crystal, with any search of magnetic orders. A method with structure_from starts from that ground state, whose runs its time leaves out, and so does one with relaxed_again_from, which then relaxes the crystal by its own method. Runs on elements and free atoms, which many crystals share, are mostly left out too. Machines differ, so like runs' times can differ severalfold. K-points are counted before symmetry."], "calculated": {"learned potentials": [{"method": "MACE-MPA-0 (a learned potential that was trained on PBE), at its own relaxed structure and not DFT's", "program": "UPET 0.3.1; MACE 0.3.16; ASE 3.30", "calculation": "a look by learned potentials", "values": {"volume": 19.67}, "vCPU_hours": 0.12, "longest_run": "The learned potentials MACE-MPA-0, PET-MAD, PET-OMat and PET-OMATPES, relaxation in each (1 atom): 28 s on 4 vCPUs (AMD EPYC)", "time_is_shared_with": ["PET-OMat"]}, {"method": "PET-OMat (a learned potential that was trained on PBE), at its own relaxed structure and not DFT's", "program": "UPET 0.3.1; MACE 0.3.16; ASE 3.30", "calculation": "a look by learned potentials", "values": {"volume": 19.64}, "vCPU_hours": 0.12, "longest_run": "The learned potentials MACE-MPA-0, PET-MAD, PET-OMat and PET-OMATPES, relaxation in each (1 atom): 28 s on 4 vCPUs (AMD EPYC)", "time_is_shared_with": ["MACE-MPA-0"]}], "the local density approximation": [{"method": "LDA", "program": "our DFT code", "values": {"volume": 18.02, "a": 4.886, "b": 5.869, "c": 5.027}, "vCPU_hours": 0.31, "longest_run": "Our DFT code, LDA relaxation (8 atoms, 280 k-points, 8 steps): 47 s on 4 vCPUs (AMD EPYC)"}], "GGAs": [{"method": "AM05", "program": "VASP 6.6.1", "values": {"volume": 18.55, "a": 4.921, "b": 5.958, "c": 5.062}}, {"method": "BLYP", "program": "our DFT code", "values": {"volume": 21.17, "a": 5.098, "b": 6.414, "c": 5.18}, "vCPU_hours": 0.23, "longest_run": "Our DFT code, BLYP relaxation (8 atoms, 240 k-points, 11 steps): 60 s on 4 vCPUs (AMD EPYC)"}, {"method": "PBE", "program": "VASP 6.6.1", "values": {"volume": 19.66, "a": 5.011, "b": 6.119, "c": 5.13}}, {"method": "PBE", "program": "our DFT code", "values": {"volume": 19.65, "a": 5.004, "b": 6.117, "c": 5.135}, "vCPU_hours": 0.23, "longest_run": "Our DFT code, PBE relaxation (8 atoms, 240 k-points, 8 steps): 43 s on 4 vCPUs (AMD EPYC)"}, {"method": "PBEsol", "program": "our DFT code", "values": {"volume": 18.58, "a": 4.927, "b": 5.961, "c": 5.062}, "vCPU_hours": 0.22, "longest_run": "Our DFT code, PBEsol relaxation (8 atoms, 240 k-points, 8 steps): 44 s on 4 vCPUs (AMD EPYC)"}, {"method": "PBEsol", "program": "VASP 6.6.1", "values": {"volume": 18.6, "a": 4.927, "b": 5.967, "c": 5.062}}, {"method": "revPBE", "program": "our DFT code", "values": {"volume": 20.11, "a": 5.038, "b": 6.185, "c": 5.163}, "vCPU_hours": 0.29, "longest_run": "Our DFT code, revPBE relaxation (8 atoms, 240 k-points, 7 steps): 41 s on 4 vCPUs (AMD EPYC)"}, {"method": "RPBE", "program": "our DFT code", "values": {"volume": 20.3, "a": 5.056, "b": 6.212, "c": 5.171}, "vCPU_hours": 0.25, "longest_run": "Our DFT code, RPBE relaxation (8 atoms, 240 k-points, 8 steps): 47 s on 4 vCPUs (AMD EPYC)"}], "GGAs with dispersion forces": [{"method": "BEEF-vdW", "program": "VASP 6.6.1", "values": {"volume": 20.26, "a": 5.053, "b": 6.199, "c": 5.175}}, {"method": "optB86b-vdW", "program": "VASP 6.6.1", "values": {"volume": 19.09, "a": 4.962, "b": 6.051, "c": 5.087}}, {"method": "optB88-vdW", "program": "VASP 6.6.1", "values": {"volume": 19.6, "a": 5.005, "b": 6.129, "c": 5.113}}, {"method": "PBE+D3", "program": "our DFT code", "values": {"volume": 18.84, "a": 4.941, "b": 6, "c": 5.085}, "vCPU_hours": 0.31, "longest_run": "Our DFT code, PBE+D3 relaxation (8 atoms, 240 k-points, 8 steps): 42 s on 4 vCPUs (AMD EPYC)"}, {"method": "rev-vdW-DF2", "program": "VASP 6.6.1", "values": {"volume": 19.17, "a": 4.97, "b": 6.062, "c": 5.09}}, {"method": "revPBE+D3", "program": "our DFT code", "values": {"volume": 18.55, "a": 4.914, "b": 5.955, "c": 5.071}, "vCPU_hours": 0.23, "longest_run": "Our DFT code, revPBE+D3 relaxation (8 atoms, 240 k-points, 8 steps): 45 s on 4 vCPUs (AMD EPYC)"}, {"method": "rVV10", "program": "VASP 6.6.1", "values": {"volume": 20.22, "a": 5.053, "b": 6.188, "c": 5.175}}, {"method": "vdW-DF-cx", "program": "VASP 6.6.1", "values": {"volume": 18.74, "a": 4.938, "b": 5.986, "c": 5.072}}, {"method": "vdW-DF2", "program": "VASP 6.6.1", "values": {"volume": 22.18, "a": 5.131, "b": 6.589, "c": 5.247}}, {"method": "vdW-DF3-opt2", "program": "VASP 6.6.1", "values": {"volume": 19.08, "a": 4.963, "b": 6.046, "c": 5.088}}], "meta-GGAs": [{"method": "LAK", "program": "VASP 6.6.1", "values": {"volume": 20.75, "a": 5.051, "b": 6.353, "c": 5.173}}, {"method": "MS2", "program": "VASP 6.6.1", "values": {"volume": 18.52, "a": 4.924, "b": 5.941, "c": 5.065}}, {"method": "OFR2", "program": "VASP 6.6.1", "values": {"volume": 18.74, "a": 4.933, "b": 6.009, "c": 5.057}}, {"method": "revTPSS", "program": "VASP 6.6.1", "values": {"volume": 18.64, "a": 4.92, "b": 5.969, "c": 5.078}}, {"method": "r²SCAN", "program": "our DFT code", "values": {"volume": 19.16, "a": 4.966, "b": 6.07, "c": 5.083}}, {"method": "r²SCAN", "program": "VASP 6.6.1", "values": {"volume": 19.17, "a": 4.971, "b": 6.073, "c": 5.08}}, {"method": "r²SCAN+D3", "program": "our DFT code", "values": {"volume": 18.79, "a": 4.936, "b": 6.014, "c": 5.064}, "vCPU_hours": 0.21, "longest_run": "Our DFT code, r²SCAN+D3 single point (8 atoms, 588 k-points): 14 s on 4 vCPUs (AMD EPYC)"}, {"method": "r²SCAN+D4", "program": "our DFT code", "values": {"volume": 18.94, "a": 4.949, "b": 6.037, "c": 5.072}, "vCPU_hours": 0.26, "longest_run": "Our DFT code, r²SCAN+D4 relaxation (8 atoms, 240 k-points, 5 steps): 19 s on 16 vCPUs (AMD EPYC)"}, {"method": "r²SCAN+rVV10", "program": "our DFT code", "values": {"volume": 18.8, "a": 4.937, "b": 6.012, "c": 5.067}}, {"method": "SCAN", "program": "VASP 6.6.1", "values": {"volume": 18.67, "a": 4.95, "b": 5.983, "c": 5.044}}], "hybrid functionals": [{"method": "B3LYP", "program": "our DFT code", "values": {"volume": 20.49, "a": 5.075, "b": 6.315, "c": 5.115}, "vCPU_hours": 2.4, "longest_run": "Our DFT code, B3LYP relaxation (8 atoms, 72 k-points, 8 steps): 8.2 min on 16 vCPUs (Intel Xeon)"}, {"method": "HSE06", "program": "our DFT code", "values": {"volume": 19.27, "a": 4.969, "b": 6.121, "c": 5.068}}, {"method": "HSE06+D3", "program": "our DFT code", "values": {"volume": 18.2, "a": 4.882, "b": 5.949, "c": 5.014}, "vCPU_hours": 2.6, "longest_run": "Our DFT code, HSE06+D3 relaxation (8 atoms, 72 k-points, 5 steps): 8.9 min on 16 vCPUs (Intel Xeon)"}, {"method": "HSEsol", "program": "our DFT code", "values": {"volume": 18.59, "a": 4.918, "b": 6.014, "c": 5.028}, "vCPU_hours": 1.4, "longest_run": "Our DFT code, HSEsol relaxation (8 atoms, 72 k-points, 6 steps): 4.5 min on 16 vCPUs (Intel Xeon)"}, {"method": "PBE0", "program": "our DFT code", "values": {"volume": 19.26, "a": 4.977, "b": 6.09, "c": 5.083}, "vCPU_hours": 2.9, "longest_run": "Our DFT code, PBE0 relaxation (8 atoms, 72 k-points, 5 steps): 10 min on 16 vCPUs (Intel Xeon)"}, {"method": "r²SCAN0", "program": "our DFT code", "values": {"volume": 19.0, "a": 4.954, "b": 6.079, "c": 5.047}, "vCPU_hours": 1.6, "longest_run": "Our DFT code, r²SCAN0 relaxation (8 atoms, 72 k-points, 6 steps): 5.2 min on 16 vCPUs (Intel Xeon)"}, {"method": "r²SCANh", "program": "our DFT code", "values": {"volume": 19.1, "a": 4.947, "b": 6.129, "c": 5.04}, "vCPU_hours": 1.2, "longest_run": "Our DFT code, r²SCANh relaxation (8 atoms, 72 k-points, 5 steps): 3.9 min on 16 vCPUs (AMD EPYC)"}]}, "without_a_value": [{"methods": ["HSE06 in VASP"], "why": "Our set-up doesn't run it."}, {"methods": ["r²SCAN in ABINIT"], "why": "Our set-up doesn't run it."}, {"methods": ["r²SCAN-L in VASP"], "why": "Our set-up doesn't run it."}]}